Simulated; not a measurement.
{"formula": "La4AuSn", "space_group": "P2_1/m", "property": "plasma frequency and Fermi velocity", "method": {"name": "r²SCAN", "program": "The DFT code and BoltzTraP2 26.3.1", "known_error": "In our tests on 28 metals, its plasma frequencies missed the measured ones by 13% in the median and were mostly too high, most of all in the magnets Fe and FeSn, at 1.7 and 2.6 times the measured."}, "notes": ["BoltzTraP2 interpolated the bands from 1190 irreducible k-points. The sums over the Fermi surface are at 300 K, without spin–orbit coupling. The plasma frequency is Drude's, unscreened. All electrons are taken to have one mean free path λ, which isn't calculated. Correlations that make electrons heavier are left out.", "These are the figures of the magnetic order that is given, and can change much with that order."], "caution": "The crystal's structure or ground state is in some doubt; see the notes after the results.", "values": {"plasma_frequency_eV": 1.98, "rms_fermi_velocity_1e5_m_per_s": 2.26, "resistivity_times_mean_free_path_1e-16_ohm_m2": 30.4, "lowest_plasma_frequency_eV": 1.87, "highest_plasma_frequency_eV": 2.15, "resistivity_times_mean_free_path_along_best_axis_1e-16_ohm_m2": 26.5, "resistivity_times_mean_free_path_along_worst_axis_1e-16_ohm_m2": 33.0, "spin_polarisation_of_current_percent": 3}, "structure": {"cell": {"a": 5.641, "b": 7.272, "c": 9.295, "beta": 98.51}, "sites": [["La", "2e", 0.1814, 0.25, 0.0492], ["La", "2e", 0.7834, 0.25, 0.6264], ["La", "4f", 0.3119, 0.526, 0.7235], ["Au", "2e", 0.6635, 0.25, 0.9467], ["Sn", "2e", 0.2261, 0.25, 0.4119]], "relaxed_in": "r²SCAN", "starting_structure": "a calculated one from the Alexandria database"}, "ground_state": {"method": "r²SCAN", "program": "dft", "energy_above_hull_meV_per_atom": 55, "magnetic_order": "ferrimagnetic", "kind_of_order_is_decided_in_this_method": false}, "notes_on_the_results": {"notes": ["The plasma frequency is 2.15 eV at 4° from c, 1.92 at 4° from the normal to the bc plane and 1.87 along b, with a root mean square of 1.98.", "The resistivity times λ is 26.5 × 10⁻¹⁶ Ω m² at 12° from c, 32.9 at 12° from the normal to the bc plane and 33.0 along b, with a harmonic mean of 30.4.", "The mean plasma frequency is 1.42 eV for the majority spin and 1.38 eV for the minority spin, which add in squares. In these sums the two spins have 0.48 and 0.44 states per eV and atom, with root-mean-square velocities of 2.25 and 2.28 × 10⁵ m/s. With one relaxation time, the current's spin polarisation is 3%, in favour of the majority spin.", "The remaining notes are on the crystal's structure and ground state.", "The magnetic order is undecided, since the lowest states are too close to rank with confidence. DFT often gives a metal weak moments that the real one lacks, so this one's may not be real."]}, "run_times": {"this_property": ["r²SCAN single point with band energies, 13 runs (12 atoms, 270 k-points, spin-polarised): from 2.3 min (bands at 172 k-points) to 3.6 min (bands at 65 k-points) on 16 vCPUs (AMD EPYC), summing to 39 min.", "BoltzTraP2, band interpolation and Boltzmann transport, 4 runs (12 atoms): from 3 s (21 bands, 65 irreducible k-points) to 14 s (21 bands, 1,190 irreducible k-points) on 4 vCPUs (AMD EPYC), summing to 26 s.", "Together these used 10 vCPU-hours."]}}